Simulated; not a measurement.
{"formula": "Y2BiRuO8", "space_group": "Cmmm", "property": "a calculation that gave no result", "of": {"calculation": "magnetocrystalline anisotropy", "settings": {"functional": "r2SCAN", "self-consistent": false}}, "method": {"name": "magnetocrystalline anisotropy, for the crystal as relaxed in r²SCAN", "program": "dft"}, "notes": ["The remaining notes are on the crystal's structure and ground state.", "The magnetic orders were compared without spin–orbit coupling, which is strong on Ru, and can change which is lowest.", "r²SCAN can choose the wrong magnetic order, or give one to a crystal that really has none."], "caution": "The crystal's structure or ground state is in some doubt; see the notes after the results.", "structure": {"cell": {"a": 6.935, "b": 7.102, "c": 6.648}, "sites": [["Y", "4k", 0, 0, 0.2534], ["Bi", "2b", 0.5, 0, 0], ["Ru", "2c", 0.5, 0, 0.5], ["O", "4g", 0.1983, 0, 0], ["O", "4h", 0.2318, 0, 0.5], ["O", "8n", 0, 0.3193, 0.2714]], "relaxed_in": "r²SCAN", "starting_structure": "a calculated one from the Alexandria database"}, "ground_state": {"method": "r²SCAN", "program": "dft", "energy_above_hull_meV_per_atom": 96, "magnetic_order": "antiferromagnetic"}, "notes_on_the_results": {"notes": ["The anisotropy is not settled, since the spins' response to spin–orbit coupling could not be solved in second variation. Self-consistent runs, which don't need that response, weren't made.", "The remaining notes are on the crystal's structure and ground state.", "Without a U, the gap in r²SCAN of a compound with moments on an open d shell can be several times too narrow."]}, "run_times": {"this_calculation": ["r²SCAN single point with force-theorem magnetic anisotropy, stopped by an error (24 atoms, 48 k-points, spin-polarised): 33 s on 16 vCPUs (AMD EPYC).", "r²SCAN single point (24 atoms, 48 k-points, spin-polarised): 45 s on 4 vCPUs (AMD EPYC).", "pymatgen, Ewald sums of magnetic dipoles: 1 s on 4 vCPUs (AMD EPYC).", "Together these used 12 vCPU-minutes."]}}